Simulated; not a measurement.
{"formula": "DyCuS2", "space_group": "Pnma", "property": "band gap under pressure", "method": {"name": "r²SCAN, from cells of slightly less and more volume with the shape and atoms relaxed, at 0 K", "program": "our DFT code", "known_error": "In our tests of r²SCAN on nine mostly stiff crystals without moments, the gap's dE/d ln V was on average 1.0 eV from the measured one and its dE/dP 7 meV per GPa, though a soft crystal's error per GPa can be many times that; none of those tests used our PAW files with 4f in the core."}, "notes": ["With 4f held in the core, the band edges are those of the other electrons, and the real crystal may have a 4f level between them.", "The remaining notes are on the crystal's structure and ground state.", "Dy is calculated as trivalent, with its 4f electrons held in the core, so their moment and levels are left out. Its PAW file is pslibrary's, regenerated with an added f projector that was set by agreement with VASP.", "r²SCAN puts Cu's and Ag's filled d levels too high, so such a compound's gap is typically 0.6 to 1.1 eV too narrow, and can close."], "caution": "Some of these results are doubtful; see the notes after them.", "values": {"gap_slope_with_pressure_meV_per_GPa": -15.6, "gap_slope_with_log_volume_eV": 1.23, "least_direct_gap_slope_with_log_volume_eV": 0.34, "hydrostatic_bulk_modulus_GPa": 78.7}, "structure": {"cell": {"a": 13.416, "b": 3.94, "c": 6.238}, "sites": [["Dy", "4c", 0.1342, 0.25, 0.0013], ["Cu", "4c", 0.4567, 0.25, 0.124], ["S", "4c", 0.2973, 0.25, 0.2565], ["S", "4c", 0.4607, 0.25, 0.7467]], "relaxed_in": "r²SCAN", "starting_structure": "a measured one from the Crystallography Open Database"}, "ground_state": {"method": "r²SCAN", "program": "our DFT code", "energy_above_hull_meV_per_atom": 0, "band_gap_eV": 1.85, "magnetic_order_without_4f_moments": "none"}, "notes_on_the_results": {"notes": ["With 2% less and more volume (steps of 0.02 in ln V), and the shape and atoms relaxed, the pressure changes by +1.64 and −1.51 GPa, which is a bulk modulus of 78.7 GPa. Each 1% of volume changes a by 0.39%, b by 0.34% and c by 0.26%.", "The r²SCAN gap changes by −26 meV when squeezed and by +23 meV when stretched, so dE/d ln V is 1.23 eV and dE/dP is −15.6 meV per GPa.", "The least direct gap changes by −7 meV when squeezed and by +7 meV when stretched, so its dE/d ln V is 0.34 eV and its dE/dP is −4.3 meV per GPa.", "A slope of under 1 eV in the volume is within the method's error, so even its sign is unsure."]}, "run_times": {"this_property": ["Our DFT code, r²SCAN relaxation in a fixed cell, 6 runs (16 atoms, 112 k-points): from 13 s (2 steps) to 26 s (5 steps) on 16 vCPUs (AMD EPYC), summing to 2.1 min.", "Our DFT code, r²SCAN single point with band energies, 3 runs (16 atoms, 30 k-points, bands at 23 k-points): 19 to 20 s each on 4 vCPUs (AMD EPYC), summing to 59 s.", "Together these used 37 vCPU-minutes."]}}